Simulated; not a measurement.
{"step": "MoO2(NH3)* → MoO(NH2)(OH)*", "face": "β-Mo₂N(001)", "about": "Part of a network of reactions for the thermal atomic layer deposition of Mo2N on itself. The slab was cut from the crystal at rev-vdW-DF2's lattice (a = 4.244, c = 7.987 Å), and is 10.3 Å thick, with its lowest 67% of atoms held and Mo and N outermost. In rev-vdW-DF2 it had the lowest surface energy of 12 endings with the film's own formula, of 8 low-index faces that aren't polar, each in its smallest cell. In rev-vdW-DF2's tests of this slab with Cl, CO and an adatom, a finer k-mesh than the energies' moved an energy of adsorption by up to 0.03 eV (1.3%), a wider cell (where the site was the same) by 0.01 eV (0.4%), and more held layers by 0.01 eV (0.6%), where the percentages are of those energies' mean size. In rev-vdW-DF2 3.5% of the bulk crystal's phonon modes are imaginary, down to 125i cm⁻¹, so it may distort, though this slab didn't. By that functional's static energies this ending would take up more N wherever the film is stable, so a lone fragment here binds to a face that would probably be partly covered. Vibrations are taken on a rigid slab, so by the reduced mass the stretch of a bond to one of its N, other than H's, can be a quarter or more too low. The film is taken to be this form of the crystal, though it may grow in another, or be amorphous.", "method": "Plane-wave PAW DFT in our DFT code. rev-vdW-DF2 made the structures and vibrations, from starts that learned potentials proposed, and r²SCAN+rVV10, optB88-vdW and RPBE are single points on those structures. optB88-vdW is close kin to rev-vdW-DF2, so their agreement shows little, and RPBE has no dispersion, so it binds large fragments too weakly. A star marks what is adsorbed. Each fragment is alone in its cell on a clean face, where a film that grows is crowded and rough. Energies are electronic, with no zero-point energy unless they say so. The slab is Mo72N36, with its lowest 72 atoms held, in a cell of 1.08 nm² by 27.5 Å, with a dipole correction. Its k-mesh is 2×2 shifted for structures and 3×3 shifted for energies, which are extrapolated from a Gaussian smearing of 0.2 eV. Each energy had a search for lower electronic states. rev-vdW-DF2's also tested for a magnet, and the other methods have spin only where it found one. Wavenumbers are with the slab held still, so by the reduced mass the stretch of a bond to one of its atoms is too low, by up to about half where that atom is much the lighter. Reactants and products are each at their lowest found, and apart, from runs that aren't among those timed here. Atoms count as bonded within 1.22 times the sum of their covalent radii plus 0.1 Å, and hollows of different stacking aren't told apart.", "search": "The learned potential PET-MAD began 18 scans and 40 guesses with the bonds half made, and refined the lowest, which it also tried at 24 other places. Another learned potential climbed from 32 copies of the lowest tops. DFT tried 4 of the lowest paths, and a lower one may exist. Moves between sites and conformers are taken to be faster than the step. One calculator jumped between all these structures, which is the likely cause of any warning on its trajectory's energy.", "known_errors": ["Against 15 barriers of small molecules on Ru, Rh, Ir and NiAl, derived from measurements (three are those of functionals that match molecular beams, one of them RPBE), the mean absolute error was 0.41 eV (46% of the mean size) in rev-vdW-DF2, 0.50 (55%) in r²SCAN+rVV10, 0.35 (39%) in optB88-vdW and 0.16 (18%) in RPBE. On average rev-vdW-DF2 put the 7 from the gas 0.56 eV (77%) too low, the 5 splittings on the surface 0.29 eV (31%) too low and the 3 recombinations 0.28 eV (22%) too high. In rev-vdW-DF2, 29 differences between them of over 0.2 eV (0.87 on average) were 58% off, and 86% had the right sign. So rev-vdW-DF2 missed our pass mark (0.2 eV and 25%, with differences under 50% off and 85% right in sign). RPBE met it. Trends between faces are barely tested. No measured case had a halogen, a precursor or a large ligand, or was on Mo or a silicide.", "In all 26 whole reactions that were checked against tabulated enthalpies (of metal halides, carbonyls and RuO₄), all four methods put the way from the gaseous precursor to the film too far uphill, by a mean 1.6 to 1.9 eV a molecule (47% to 57% of the mean size). Their spread doesn't show this error, and how it's shared among the steps is unknown.", "A random 162 steps were searched again on PET-MAD alone, about three times as hard and from another seed. In rev-vdW-DF2 its top was over 0.1 eV lower (about 14% of a typical barrier) in 24, and that much higher in 11. Only 10 of the lower ones were converged saddles that lead to the products, and those were at most 0.5 eV lower.", "As a test of the program alone, VASP made r²SCAN+rVV10 single points on the same structures for 1099 steps of smaller fragments without spin. Its barriers differed from our DFT code's by a mean 0.004 eV (0.6% of their mean size), and by at most 0.03."], "outcome": "The top is a saddle that was converged on DFT's forces, with a negative curvature along its mode. DFT relaxations from its two sides gave the structures before and after it. Those could stop at 0.05 eV/Å, so either may be a shelf and no true minimum.", "top_above_the_reactants_eV": {"rev-vdW-DF2": 1.16, "r²SCAN+rVV10": 1.2, "optB88-vdW": 1.13, "RPBE": 1.17, "range": "0.07 eV, 6% of their mean size (0.07 eV without RPBE)"}, "reaction_energy_eV": {"rev-vdW-DF2": 0.25, "r²SCAN+rVV10": 0.22, "optB88-vdW": 0.26, "RPBE": 0.52, "range": "0.30 eV, 96% of their mean size (0.04 eV without RPBE)", "signs": "agree"}, "rates": {"about": "By transition-state theory, at kT/h over the highest in free energy of the top and the two sides, with no tunnelling, diffusion or count of equivalent paths. Where two fragments meet, a constant is per site, and is to be multiplied by both coverages. The adsorbate's atoms vibrate harmonically on a rigid slab, with imaginary modes and those under 50 cm⁻¹ raised to that, which understates the entropy of what is loosely bound.", "°C": [200, 300, 400], "forward": {"rev-vdW-DF2_zero_point_change_to_the_top_eV": -0.15, "rev-vdW-DF2_prefactor_over_the_top_at_300_°C_per_s": "8.1e+11", "log10_rate_constant_per_s": {"rev-vdW-DF2": [1.2, 3.1, 4.4], "r²SCAN+rVV10": [0.8, 2.7, 4.1], "optB88-vdW": [1.5, 3.3, 4.6], "RPBE": [1.1, 3.0, 4.3], "range": [0.7, 0.6, 0.5], "range_without_RPBE": [0.7, 0.6, 0.5]}}, "backward": {"rev-vdW-DF2_zero_point_change_to_the_top_eV": -0.13, "rev-vdW-DF2_prefactor_over_the_top_at_300_°C_per_s": "2.3e+13", "log10_rate_constant_per_s": {"rev-vdW-DF2": [5.1, 6.6, 7.6], "r²SCAN+rVV10": [4.2, 5.9, 7.0], "optB88-vdW": [5.5, 6.9, 7.9], "RPBE": [7.8, 8.8, 9.5], "range": [3.6, 2.9, 2.5], "range_without_RPBE": [1.3, 1.0, 0.9]}}}, "in_rev-vdW-DF2": {"apart": {"MoO2(NH3)*": "Mo to 4 Mo; O to 1 Mo (×2)", "MoO(NH2)(OH)*": "Mo to 4 Mo; N to 1 Mo; O to 1 Mo (×2)"}, "along_the_path": {"before": {"eV_against_the_top_on_the_structures_mesh": -0.95, "parting_N2–H4_Å": 1.02, "forming_H4–O6_Å": 2.53, "bonded": "Mo to 4 Mo; O to 1 Mo (×2)"}, "top": {"eV_against_the_top_on_the_structures_mesh": 0.0, "parting_N2–H4_Å": 1.39, "forming_H4–O6_Å": 1.15, "bonded": "Mo to 4 Mo; O to 1 Mo (×2)"}, "after": {"eV_against_the_top_on_the_structures_mesh": -0.36, "parting_N2–H4_Å": 2.58, "forming_H4–O6_Å": 0.98, "bonded": "Mo to 4 Mo; O to 1 Mo (×2)"}}, "at_the_top": {"bonds_to_the_slab_Å": {"Mo1–Mo(s)": [2.41, 2.79, 2.87, 3.26], "O6–Mo(s)": [2.02], "O7–Mo(s)": [2.03]}, "own_bonds_Å": {"Mo1–N2": 2.13, "N2–H3": 1.02, "N2–H5": 1.02, "Mo1–O6": 2.07, "H4–O6": 1.15, "Mo1–O7": 1.83}, "bader_charge_e": -0.84, "bader_charges_e": {"Mo1": 1.22, "N2": -1.18, "H3": 0.35, "H4": 0.55, "H5": 0.35, "O6": -1.13, "O7": -1.0}, "work_function_eV": {"clean": 4.15, "with_it": 4.13}, "d_band_centre_of_the_bonded_atoms_when_clean_eV": -0.3, "largest_move_of_a_slab_atom_Å": 0.15, "wavenumbers_cm-1": "1055i 83 122 124 162 205 239 298 390 413 467 533 595 646 697 709 1292 1481 1639 3379 3485", "structure_Å": "Mo1 0.00 0.00 1.66; N2 1.49 0.12 3.18; H3 2.20 0.85 3.12; H4 1.64 -1.12 2.57; H5 1.16 0.06 4.15; O6 1.02 -1.79 1.85; O7 -1.59 0.88 1.81; Mo(s) -1.86 -1.81 -0.30; Mo(s) 1.05 1.09 -0.22; Mo(s) -1.91 1.10 -0.18; Mo(s) 1.02 -1.84 -0.16"}}, "run_times": ["a search for a fragment's poses with the learned potential PET-MAD (115 atoms): 896 s on 16 vCPUs (Intel Xeon).", "a search for a step's saddles with the learned potential PET-MAD (115 atoms): 1,673 s on 16 vCPUs (Intel Xeon).", "rev-vdW-DF2 search for a saddle and its ends in our DFT code, with the learned potential PET-MAD choosing the steps, 2 runs (115 atoms): 861 to 1,820 s each on 16 vCPUs (AMD EPYC).", "rev-vdW-DF2 relaxation of a slab in our DFT code (108 atoms): 56 s on 16 vCPUs (AMD EPYC).", "rev-vdW-DF2 single point on a slab in our DFT code, with a search for lower electronic states, 3 runs (108 to 115 atoms): 31 to 1,487 s each on 16 vCPUs (AMD EPYC, Intel Xeon).", "r²SCAN+rVV10 single point on a slab in our DFT code, with a search for lower electronic states, 2 runs (108 to 115 atoms): 227 to 439 s each on 16 vCPUs (AMD EPYC, Intel Xeon).", "optB88-vdW single point on a slab in our DFT code, with a search for lower electronic states, 2 runs (108 to 115 atoms): 95 to 195 s each on 16 vCPUs (Intel Xeon).", "RPBE single point on a slab in our DFT code, with a search for lower electronic states, 2 runs (108 to 115 atoms): 88 to 122 s each on 16 vCPUs (AMD EPYC, Intel Xeon).", "searches for saddles and their ends with a learned potential, and not DFT (115 atoms): 23 s on one shared H100.", "rev-vdW-DF2 force constants of an adsorbate by finite differences in our DFT code, 2 runs (115 atoms): 484 to 692 s each on 16 vCPUs (AMD EPYC, Intel Xeon)."]}